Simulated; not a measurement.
{"subject": "A step of wet etching: the Ge–Te bond of GeH₂(OH)–TeGeH₃, attacked in water by H₂O₂, as an oxidant, with 3 further water molecules", "context": "The cluster is a free molecule that stands for one site of GeTe, with no lattice to hold it. The etchant is met in peroxide baths. Clusters and etchants are crossed systematically, so this needn't be a workable etch, and one step's rate isn't a film's etch rate.", "cluster_smiles": "[OH][GeH2:1][Te:2][GeH3]", "etchant_smiles": "[OH:3][OH:4]", "numbered_atoms": "1 is the centre, 2 leaves it, and 3 or an atom like it attacks, and parts from 4. Protons on N, O, S and halogens are free to move, so the names are of the starting forms.", "total_charge": 0, "method": {"search": "A learned potential (OrbMol-v2), with a correction for the solvent that we fitted to DFT, searched at random for the complexes, intermediates and saddles, with protons passing directly or by way of the other molecules. It kept only paths on which the named etchant breaks the named bond, though a water may bind the centre too, and which leave the cluster's other bonds whole. So an attack by another of the molecules, on another bond or on a capping group may be faster. Most of that search ran on a quicker network that we taught to copy the potential, which then refined the lowest. A further search sought only a 1,2-shift, in which the oxidant's O binds one end of the bond, and the other end moves on to it as the oxidant splits. All structures are closed shells, so no path by way of radicals, or of the solid's own electrons and holes, was searched.", "structures_and_vibrations": "B3LYP-D4 in PySCF, in a C-PCM continuum of water with SMD's radii (but at least 2 Å for metals), then converged the lowest candidates, followed each saddle downhill to both its ends by relaxations in short steps, and gave the vibrations, by differences of its forces. Its basis is def2-SVP on H to F, and def2-TZVP on heavier atoms without the main groups' f functions, with diffuse functions on N, chalcogens and halogens. Every structure, vibration and energy here is from DFT or beyond. ", "energies": "Final energies are single points by PySCF, in the def2-TZVPD basis with density fitting, in SMD's continuum of water at 25 °C, with SMD18's radii for Br and I and at least 2 Å for each metal. Elements past Kr have def2's scalar-relativistic core potentials, and there is no other relativity, no spin–orbit coupling and no counterpoise correction. The second continuum is C-PCM, with 1.2 times the van der Waals radii (1.32 Å for H, and at least 2.4 Å for metals) and no surface tensions. The values in a vacuum are on the same structures. There most ions with two or more negative charges don't bind their last electrons, which only the basis holds in. CCSD(T) is a composite estimate of its basis limit in a vacuum, with ωB97M-V's solvation energy added: Hartree–Fock in quadruple zeta, MP2's correlation extrapolated from triple and quadruple zeta (both by PySCF), and Psi4's DLPNO-CCSD(T) less its local MP2 in triple zeta, with its normal cut-offs, but for a tight one on pairs and looser ones on triples. The bases are jun-cc-pV(n+d)Z for H, B to F and Al to Cl, cc-pwCVnZ for the d block, and aug-cc-pwCVnZ less its highest diffuse shell for the heavier p block, with core potentials from Cu on. The d block's outer cores and the heavier p block's d shells are correlated, and other cores are frozen. On 14 small reactions of ours, the local approximation was 0.014 eV (0.6% of their mean size) from canonical CCSD(T) on average, and at most 0.04 eV (3%), and bound every complex a little too weakly.", "charges_and_bond_orders": "Charges, Wiberg's bond orders (both in intrinsic atomic orbitals) and frontier levels are ωB97M-V's in SMD. Atoms are numbered by their lines in that point's own structure, and angles are in degrees.", "free_energies": "A free energy adds to each method's energy the zero-point and thermal terms of a rigid rotor and harmonic oscillator, with Grimme's free-rotor entropy for soft modes, at 1 mol/L. Each state is the lowest arrangement that was found for it, with no symmetry number or entropy of conformers, so values are for one bond. Changes of conformer and of hydrogen bonds, the moves of protons away from an intermediate's centre or within the reactants' and products' complexes, and a metal's uptake of water are all taken to be fast.", "barriers_and_rates": "The barrier is the largest rise in free energy along the path, from the separate reactants, their complex, or any intermediate that is reached before that rise's top. B3LYP-D4, with estimated thermal terms, judges which minima off the path are so reached. But where such a minimum seemed deep enough to raise the barrier, and its way in lay within about 30 kJ/mol of that top, ωB97M-V at 25 °C settles it for all methods. Every method's barrier is along the path that is lowest by ωB97M-V, which needn't be its own lowest. Rates are Eyring's, with no tunnelling or recrossing. The continuum is that of pure water at 25 °C at every temperature, which is a rough stand-in for a hot or concentrated bath, and its own entropy is counted in the energy. Bringing molecules together costs a gas's entropy here, so a barrier from the separate reactants probably grows too fast with temperature, by roughly 15 kJ/mol in 100 K, and these rates give no reliable activation energy."}, "known_errors": "These calculations missed their check against measurements, in every method. On 31 measured rates of molecules in water, ωB97M-V's barriers are 13 kJ/mol (17%) off on average, which is over a hundredfold in rate. It orders 49 of 53 clearly different pairs of molecules' rates rightly, but its differences are about as far off as the measured ones are large. Against 19 etch rates of Si, Ge and their compounds, each taken as one site's barrier, it's 27 kJ/mol (30%) off, and orders only 16 of 21 clear pairs rightly, so it doesn't predict selectivities. Its 22 activation energies are 30 kJ/mol (51%) too low on average. No molecule tested an oxidation, fluoride's attack on Si, or any bond of Si or Ge but Si–O, and nothing tested HfO₂, ZrO₂, a low-k film or any III–V compound but AlN. In our oxidations by peroxides, ωB97M-V is on average 14 kJ/mol (about 12% of the barrier) above CCSD(T) at 100 highest saddles whose O–O is over 1.7 Å, by up to 49, but on average level with it at 292 shorter ones. So a barrier with a long O–O is probably too high, and its choice between two mechanisms with unlike O–O lengths is unreliable. The products' complex is the lowest oxidised form that was found, which may lie further steps beyond the last saddle. In our own tests, three new searches in place of the one, with an earlier and less thorough way of following them up, moved 102 barriers by 4 kJ/mol (6%) on average, 13 of them by over 10, and by at most 26. Converging and vibrating the structures again in a triple-zeta basis on every atom moved 21 smaller cases' barriers by 1.2 kJ/mol (1.4%) on average, and by at most 4. The forces leave out the grid's response. Adding it, on a finer grid, moved 34 structures' free energies by 0.3 kJ/mol on average (0.4% of a typical barrier), and by at most 3.", "separate_reactants": {"about": "The zero of every level is the cluster alone at 1 mol/L, and the etchant together with its waters at 1 mol/L, each in the continuum.", "cluster": {"centre": "Ge2", "centre's_charge": 0.75, "centre's_neighbours": [{"atoms": "Ge2–Te3", "group": "Te(Ge), which leaves", "length_ang": 2.576, "bond_order": 1.01, "charge": -0.18}, {"atoms": "Ge2–O1", "group": "OH", "length_ang": 1.825, "bond_order": 0.73, "charge": -0.89, "hydrogen_bonds_accepted": 0, "angle_from_the_leaving_atom": 111}, {"atoms": "Ge2–H6", "group": "H", "length_ang": 1.534, "bond_order": 0.93, "charge": -0.09, "angle_from_the_leaving_atom": 112}, {"atoms": "Ge2–H7", "group": "H", "length_ang": 1.539, "bond_order": 0.92, "charge": -0.09, "angle_from_the_leaving_atom": 108}], "highest_filled_eV": -8.332, "lowest_empty_eV": 0.651}, "etchant_with_its_waters": {"molecules": "H₂O₂ + 3 H₂O", "highest_filled_eV": -10.452}}, "mechanism": "oxidation in several steps", "lowest_path_found": [{"point": "the reactants' complex", "molecules": "Ge₂TeH₆O + H₂O₂ + 3 H₂O", "free_energy_at_25_C_kJ_per_mol": {"ωB97M-V": 22.7, "PBE0-D3(BJ)": 14.7, "r²SCAN-D4": 17.3, "LC-ωPBE-D3(BJ)": 20.6, "ωB97M-V in C-PCM": 29.2}, "energy_without_thermal_terms_by_ωB97M-V_kJ_per_mol": -37.2, "centre": "Ge2", "centre's_charge": 0.74, "centre's_neighbours": [{"atoms": "Ge2–Te3", "group": "Te(Ge), which leaves", "length_ang": 2.579, "bond_order": 1.0, "charge": -0.14}, {"atoms": "Ge2–O1", "group": "OH", "length_ang": 1.822, "bond_order": 0.73, "charge": -0.85, "hydrogen_bonds_accepted": 1, "angle_from_the_leaving_atom": 110}, {"atoms": "Ge2–H11", "group": "H", "length_ang": 1.535, "bond_order": 0.93, "charge": -0.09, "angle_from_the_leaving_atom": 113}, {"atoms": "Ge2–H12", "group": "H", "length_ang": 1.538, "bond_order": 0.93, "charge": -0.09, "angle_from_the_leaving_atom": 108}]}, {"point": "saddle 1", "what": "Between the two ends of its descents, Te3–O5 forms, O5–O6 breaks and H20 moves from O8 to O6.", "unstable_mode_per_cm": "476i", "that_mode_mostly_changes": ["O5–O6", "Te3–O5"], "free_energy_at_25_C_kJ_per_mol": {"ωB97M-V": 121.7, "PBE0-D3(BJ)": 92.8, "r²SCAN-D4": 55.4, "LC-ωPBE-D3(BJ)": 142.5, "ωB97M-V in C-PCM": 125.3}, "energy_without_thermal_terms_by_ωB97M-V_kJ_per_mol": 70.0, "centre": "Ge2", "centre's_charge": 0.76, "centre's_neighbours": [{"atoms": "Ge2–Te3", "group": "Te(Ge)(O), which leaves", "length_ang": 2.606, "bond_order": 0.96, "charge": 0.04}, {"atoms": "Ge2–O1", "group": "OH", "length_ang": 1.814, "bond_order": 0.75, "charge": -0.86, "hydrogen_bonds_accepted": 1, "angle_from_the_leaving_atom": 109}, {"atoms": "Ge2–H11", "group": "H", "length_ang": 1.532, "bond_order": 0.94, "charge": -0.08, "angle_from_the_leaving_atom": 110}, {"atoms": "Ge2–H12", "group": "H", "length_ang": 1.536, "bond_order": 0.93, "charge": -0.08, "angle_from_the_leaving_atom": 108}], "other_changing_bonds": [{"atoms": "Te3–O5", "length_ang": 2.583, "bond_order": 0.28}, {"atoms": "O5–O6", "length_ang": 1.768, "bond_order": 0.71}]}, {"point": "intermediate 1", "what": "an intermediate with the bond whole, after the oxidant has split", "molecules": "Ge₂TeH₇O₂⁺ + OH⁻ + 3 H₂O", "free_energy_at_25_C_kJ_per_mol": {"ωB97M-V": -103.8, "PBE0-D3(BJ)": -115.6, "r²SCAN-D4": -127.8, "LC-ωPBE-D3(BJ)": -109.0, "ωB97M-V in C-PCM": -66.0}, "energy_without_thermal_terms_by_ωB97M-V_kJ_per_mol": -154.7, "centre": "Ge2", "centre's_charge": 0.82, "centre's_neighbours": [{"atoms": "Ge2–Te3", "group": "Te(Ge)(O), which leaves", "length_ang": 2.698, "bond_order": 0.8, "charge": 0.85}, {"atoms": "Ge2–O1", "group": "OH", "length_ang": 1.769, "bond_order": 0.87, "charge": -0.91, "hydrogen_bonds_accepted": 0, "angle_from_the_leaving_atom": 110}, {"atoms": "Ge2–H11", "group": "H", "length_ang": 1.533, "bond_order": 0.92, "charge": -0.08, "angle_from_the_leaving_atom": 104}, {"atoms": "Ge2–H12", "group": "H", "length_ang": 1.531, "bond_order": 0.94, "charge": -0.06, "angle_from_the_leaving_atom": 102}]}, {"point": "saddle 2", "what": "Between the two ends of its descents, H17 moves from O6 to O9 and H23 moves from O9 to O7.", "unstable_mode_per_cm": "926i", "that_mode_mostly_changes": ["O9–H23", "O7–H23"], "free_energy_at_25_C_kJ_per_mol": {"ωB97M-V": -105.8, "PBE0-D3(BJ)": -120.2, "r²SCAN-D4": -135.7, "LC-ωPBE-D3(BJ)": -112.8, "ωB97M-V in C-PCM": -71.3}, "energy_without_thermal_terms_by_ωB97M-V_kJ_per_mol": -148.7, "note": "By ωB97M-V, with the thermal terms, it lies under a neighbouring minimum, and so is no barrier from that side.", "centre": "Ge2", "centre's_charge": 0.81, "centre's_neighbours": [{"atoms": "Ge2–Te3", "group": "Te(Ge)(O), which leaves", "length_ang": 2.685, "bond_order": 0.82, "charge": 0.86}, {"atoms": "Ge2–O1", "group": "OH", "length_ang": 1.781, "bond_order": 0.84, "charge": -0.89, "hydrogen_bonds_accepted": 0, "angle_from_the_leaving_atom": 110}, {"atoms": "Ge2–H11", "group": "H", "length_ang": 1.533, "bond_order": 0.92, "charge": -0.07, "angle_from_the_leaving_atom": 105}, {"atoms": "Ge2–H12", "group": "H", "length_ang": 1.53, "bond_order": 0.94, "charge": -0.06, "angle_from_the_leaving_atom": 104}], "other_changing_bonds": [{"atoms": "O6–H17", "length_ang": 1.077, "bond_order": 0.58}, {"atoms": "O7–H23", "length_ang": 1.211, "bond_order": 0.43}, {"atoms": "O9–H17", "length_ang": 1.403, "bond_order": 0.28}, {"atoms": "O9–H23", "length_ang": 1.213, "bond_order": 0.43}]}, {"point": "intermediate 2", "what": "an intermediate with the bond whole, after the oxidant has split", "molecules": "Ge₂TeH₆O₂ + 4 H₂O", "free_energy_at_25_C_kJ_per_mol": {"ωB97M-V": -136.7, "PBE0-D3(BJ)": -147.4, "r²SCAN-D4": -158.9, "LC-ωPBE-D3(BJ)": -141.9, "ωB97M-V in C-PCM": -102.3}, "energy_without_thermal_terms_by_ωB97M-V_kJ_per_mol": -189.6, "centre": "Ge2", "centre's_charge": 0.79, "centre's_neighbours": [{"atoms": "Ge2–Te3", "group": "Te(Ge)(O), which leaves", "length_ang": 2.673, "bond_order": 0.84, "charge": 0.88}, {"atoms": "Ge2–O1", "group": "OH", "length_ang": 1.793, "bond_order": 0.82, "charge": -0.89, "hydrogen_bonds_accepted": 0, "angle_from_the_leaving_atom": 107}, {"atoms": "Ge2–H11", "group": "H", "length_ang": 1.532, "bond_order": 0.94, "charge": -0.07, "angle_from_the_leaving_atom": 106}, {"atoms": "Ge2–H12", "group": "H", "length_ang": 1.535, "bond_order": 0.91, "charge": -0.09, "angle_from_the_leaving_atom": 108}]}, {"point": "saddle 3", "what": "Between the two ends of its descents, Te3–O7 forms, H10 moves from O1 to O8 and H17 moves from O8 to O6.", "unstable_mode_per_cm": "183i", "that_mode_mostly_changes": ["O8–H17", "O8–H10", "O6–H17"], "free_energy_at_25_C_kJ_per_mol": {"ωB97M-V": -115.8, "PBE0-D3(BJ)": -124.5, "r²SCAN-D4": -139.1, "LC-ωPBE-D3(BJ)": -124.9, "ωB97M-V in C-PCM": -83.0}, "energy_without_thermal_terms_by_ωB97M-V_kJ_per_mol": -145.8, "centre": "Ge2", "centre's_charge": 0.81, "centre's_neighbours": [{"atoms": "Ge2–Te3", "group": "Te(Ge)(O)(O), which leaves", "length_ang": 2.676, "bond_order": 0.83, "charge": 0.88}, {"atoms": "Ge2–O1", "group": "OH", "length_ang": 1.779, "bond_order": 0.84, "charge": -0.89, "hydrogen_bonds_accepted": 1, "angle_from_the_leaving_atom": 106}, {"atoms": "Ge2–H11", "group": "H", "length_ang": 1.531, "bond_order": 0.94, "charge": -0.07, "angle_from_the_leaving_atom": 107}, {"atoms": "Ge2–H12", "group": "H", "length_ang": 1.536, "bond_order": 0.92, "charge": -0.08, "angle_from_the_leaving_atom": 105}], "other_changing_bonds": [{"atoms": "O1–H10", "length_ang": 1.081, "bond_order": 0.57}, {"atoms": "Te3–O7", "length_ang": 2.709, "bond_order": 0.09}, {"atoms": "O6–H17", "length_ang": 1.084, "bond_order": 0.58}, {"atoms": "O8–H10", "length_ang": 1.404, "bond_order": 0.28}, {"atoms": "O8–H17", "length_ang": 1.4, "bond_order": 0.29}], "other_imaginary_modes_counted_as_real_per_cm": ["8i"]}, {"point": "intermediate 3", "what": "an intermediate with the bond whole, after the oxidant has split", "molecules": "Ge₂TeH₈O₃ + 3 H₂O", "free_energy_at_25_C_kJ_per_mol": {"ωB97M-V": -129.1, "PBE0-D3(BJ)": -135.7, "r²SCAN-D4": -150.7, "LC-ωPBE-D3(BJ)": -133.8, "ωB97M-V in C-PCM": -109.9}, "energy_without_thermal_terms_by_ωB97M-V_kJ_per_mol": -185.6, "centre": "Ge2", "centre's_charge": 0.81, "centre's_neighbours": [{"atoms": "Ge2–Te3", "group": "Te(Ge)(O)(O), which leaves", "length_ang": 2.712, "bond_order": 0.75, "charge": 0.83}, {"atoms": "Ge2–O1", "group": "O", "length_ang": 1.74, "bond_order": 1.0, "charge": -1.0, "hydrogen_bonds_accepted": 2, "angle_from_the_leaving_atom": 111}, {"atoms": "Ge2–H11", "group": "H", "length_ang": 1.542, "bond_order": 0.91, "charge": -0.1, "angle_from_the_leaving_atom": 101}, {"atoms": "Ge2–H12", "group": "H", "length_ang": 1.54, "bond_order": 0.91, "charge": -0.1, "angle_from_the_leaving_atom": 101}]}, {"point": "saddle 4", "what": "Between the two ends of its descents, H16 moves from O5 to O9 and H20 moves from O9 to O1.", "unstable_mode_per_cm": "187i", "that_mode_mostly_changes": ["O9–H20", "O9–H16", "O1–H20"], "free_energy_at_25_C_kJ_per_mol": {"ωB97M-V": -121.0, "PBE0-D3(BJ)": -131.8, "r²SCAN-D4": -148.3, "LC-ωPBE-D3(BJ)": -129.5, "ωB97M-V in C-PCM": -98.1}, "energy_without_thermal_terms_by_ωB97M-V_kJ_per_mol": -164.9, "centre": "Ge2", "centre's_charge": 0.8, "centre's_neighbours": [{"atoms": "Ge2–Te3", "group": "Te(Ge)(O)(O), which leaves", "length_ang": 2.669, "bond_order": 0.83, "charge": 0.89}, {"atoms": "Ge2–O1", "group": "OH", "length_ang": 1.779, "bond_order": 0.85, "charge": -0.89, "hydrogen_bonds_accepted": 1, "angle_from_the_leaving_atom": 109}, {"atoms": "Ge2–H11", "group": "H", "length_ang": 1.536, "bond_order": 0.92, "charge": -0.08, "angle_from_the_leaving_atom": 104}, {"atoms": "Ge2–H12", "group": "H", "length_ang": 1.531, "bond_order": 0.94, "charge": -0.07, "angle_from_the_leaving_atom": 106}], "other_changing_bonds": [{"atoms": "O1–H20", "length_ang": 1.092, "bond_order": 0.56}, {"atoms": "Te3–O5", "length_ang": 2.499, "bond_order": 0.18}, {"atoms": "O5–H16", "length_ang": 1.073, "bond_order": 0.59}, {"atoms": "O9–H16", "length_ang": 1.424, "bond_order": 0.27}, {"atoms": "O9–H20", "length_ang": 1.385, "bond_order": 0.3}], "other_imaginary_modes_counted_as_real_per_cm": ["12i"]}, {"point": "intermediate 4", "what": "an intermediate with the bond whole, after the oxidant has split", "molecules": "Ge₂TeH₈O₃ + 3 H₂O", "free_energy_at_25_C_kJ_per_mol": {"ωB97M-V": -140.2, "PBE0-D3(BJ)": -145.7, "r²SCAN-D4": -160.6, "LC-ωPBE-D3(BJ)": -144.9, "ωB97M-V in C-PCM": -122.0}, "energy_without_thermal_terms_by_ωB97M-V_kJ_per_mol": -194.3, "centre": "Ge2", "centre's_charge": 0.79, "centre's_neighbours": [{"atoms": "Ge2–Te3", "group": "Te(Ge)(O)(O), which leaves", "length_ang": 2.644, "bond_order": 0.86, "charge": 0.92}, {"atoms": "Ge2–O1", "group": "OH", "length_ang": 1.804, "bond_order": 0.78, "charge": -0.84, "hydrogen_bonds_accepted": 1, "angle_from_the_leaving_atom": 109}, {"atoms": "Ge2–H11", "group": "H", "length_ang": 1.536, "bond_order": 0.92, "charge": -0.08, "angle_from_the_leaving_atom": 105}, {"atoms": "Ge2–H12", "group": "H", "length_ang": 1.529, "bond_order": 0.94, "charge": -0.07, "angle_from_the_leaving_atom": 109}]}, {"point": "saddle 5", "what": "Between the two ends of its descents, Ge2–O6 forms, Ge2–Te3 breaks and Te3–O6 breaks.", "unstable_mode_per_cm": "55i", "that_mode_mostly_changes": ["Ge2–O6", "Te3–O6"], "free_energy_at_25_C_kJ_per_mol": {"ωB97M-V": -116.2, "PBE0-D3(BJ)": -118.1, "r²SCAN-D4": -133.8, "LC-ωPBE-D3(BJ)": -115.5, "ωB97M-V in C-PCM": -96.5}, "energy_without_thermal_terms_by_ωB97M-V_kJ_per_mol": -175.0, "centre": "Ge2", "centre's_charge": 0.86, "centre's_neighbours": [{"atoms": "Ge2–Te3", "group": "Te(Ge)(O)(O), which leaves", "length_ang": 2.646, "bond_order": 0.74, "charge": 0.81}, {"atoms": "Ge2–O1", "group": "OH", "length_ang": 1.874, "bond_order": 0.64, "charge": -0.93, "hydrogen_bonds_accepted": 0, "angle_from_the_leaving_atom": 99}, {"atoms": "Ge2–O6", "group": "OH(Te)", "length_ang": 2.153, "bond_order": 0.35, "charge": -0.96, "hydrogen_bonds_accepted": 0, "angle_from_the_leaving_atom": 61}, {"atoms": "Ge2–H11", "group": "H", "length_ang": 1.531, "bond_order": 0.92, "charge": -0.09, "angle_from_the_leaving_atom": 118}, {"atoms": "Ge2–H12", "group": "H", "length_ang": 1.532, "bond_order": 0.91, "charge": -0.11, "angle_from_the_leaving_atom": 112}], "other_changing_bonds": [{"atoms": "Te3–O6", "length_ang": 2.482, "bond_order": 0.24}]}, {"point": "the products' complex", "molecules": "Ge₂TeH₆O₂ + 4 H₂O", "free_energy_at_25_C_kJ_per_mol": {"ωB97M-V": -220.2, "PBE0-D3(BJ)": -209.5, "r²SCAN-D4": -216.9, "LC-ωPBE-D3(BJ)": -220.4, "ωB97M-V in C-PCM": -205.8}, "energy_without_thermal_terms_by_ωB97M-V_kJ_per_mol": -276.5, "centre": "Ge2", "centre's_charge": 1.15, "centre's_neighbours": [{"atoms": "Ge2–Te3", "group": "Te(Ge)(O), which leaves", "length_ang": 3.405, "bond_order": 0, "charge": 0.41}, {"atoms": "Ge2–O1", "group": "OH", "length_ang": 1.8, "bond_order": 0.77, "charge": -0.86, "hydrogen_bonds_accepted": 1}, {"atoms": "Ge2–O5", "group": "O(Te)", "length_ang": 1.814, "bond_order": 0.74, "charge": -0.9, "hydrogen_bonds_accepted": 1}, {"atoms": "Ge2–H11", "group": "H", "length_ang": 1.531, "bond_order": 0.91, "charge": -0.1}, {"atoms": "Ge2–H12", "group": "H", "length_ang": 1.529, "bond_order": 0.92, "charge": -0.1}]}], "barrier": {"at_25_C_kJ_per_mol": {"ωB97M-V": 121.7, "PBE0-D3(BJ)": 92.8, "r²SCAN-D4": 55.4, "LC-ωPBE-D3(BJ)": 142.5, "ωB97M-V in C-PCM": 125.3}, "range_over_the_methods_kJ_per_mol": 87.1, "that_range_as_percent_of_ωB97M-V's_barrier": 72, "by_ωB97M-V_it_runs": "from the separate reactants to saddle 1", "its_parts_by_ωB97M-V_kJ_per_mol": {"energy_in_a_vacuum": 16.1, "the_continuum": 53.9, "zero_point_energy": -1.2, "thermal_enthalpy": 0.4, "minus_T_times_entropy": 52.5}, "the_same_rise_by_the_structures'_B3LYP-D4_kJ_per_mol": 74.2}, "rates": [{"celsius": 25, "barrier_by_ωB97M-V_kJ_per_mol": 121.7, "log10_of_the_rate_per_second_with_1_mol_per_L_of_etchant": {"ωB97M-V": -8.5, "PBE0-D3(BJ)": -3.5, "r²SCAN-D4": 3.1, "LC-ωPBE-D3(BJ)": -12.2, "ωB97M-V in C-PCM": -9.2}, "log10_of_the_dilute_rate_constant_from_the_separate_reactants_by_ωB97M-V_L_per_mol_s": -8.5}, {"celsius": 80, "barrier_by_ωB97M-V_kJ_per_mol": 131.9, "log10_of_the_rate_per_second_with_1_mol_per_L_of_etchant": {"ωB97M-V": -6.6, "PBE0-D3(BJ)": -2.4, "r²SCAN-D4": 3.2, "LC-ωPBE-D3(BJ)": -9.7, "ωB97M-V in C-PCM": -7.2}}], "another_path": {"mechanism": "oxidation in several steps", "points": ["the reactants' complex", {"point": "saddle 6", "what": "Between the two ends of its descents, Te3–O5 forms, O5–O6 breaks, H10 moves from O1 to O7 and H18 moves from O7 to O6.", "unstable_mode_per_cm": "471i", "that_mode_mostly_changes": ["O5–O6", "Te3–O5"], "free_energy_at_25_C_kJ_per_mol": {"ωB97M-V": 123.3, "PBE0-D3(BJ)": 95.4, "r²SCAN-D4": 57.2, "LC-ωPBE-D3(BJ)": 145.2, "ωB97M-V in C-PCM": 121.3}, "energy_without_thermal_terms_by_ωB97M-V_kJ_per_mol": 70.7, "centre": "Ge2", "centre's_charge": 0.76, "centre's_neighbours": [{"atoms": "Ge2–Te3", "group": "Te(Ge)(O), which leaves", "length_ang": 2.602, "bond_order": 0.96, "charge": 0.04}, {"atoms": "Ge2–O1", "group": "OH", "length_ang": 1.812, "bond_order": 0.75, "charge": -0.85, "hydrogen_bonds_accepted": 1, "angle_from_the_leaving_atom": 110}, {"atoms": "Ge2–H11", "group": "H", "length_ang": 1.536, "bond_order": 0.93, "charge": -0.08, "angle_from_the_leaving_atom": 107}, {"atoms": "Ge2–H12", "group": "H", "length_ang": 1.532, "bond_order": 0.93, "charge": -0.08, "angle_from_the_leaving_atom": 110}], "other_changing_bonds": [{"atoms": "Te3–O5", "length_ang": 2.556, "bond_order": 0.29}, {"atoms": "O5–O6", "length_ang": 1.768, "bond_order": 0.71}]}, {"point": "intermediate 5", "what": "an intermediate with the bond whole, after the oxidant has split", "molecules": "Ge₂TeH₆O₂ + 4 H₂O", "free_energy_at_25_C_kJ_per_mol": {"ωB97M-V": -126.0, "PBE0-D3(BJ)": -133.1, "r²SCAN-D4": -145.2, "LC-ωPBE-D3(BJ)": -130.0, "ωB97M-V in C-PCM": -85.8}, "energy_without_thermal_terms_by_ωB97M-V_kJ_per_mol": -174.9, "centre": "Ge2", "centre's_charge": 0.81, "centre's_neighbours": [{"atoms": "Ge2–Te3", "group": "Te(Ge)(O), which leaves", "length_ang": 2.722, "bond_order": 0.76, "charge": 0.82}, {"atoms": "Ge2–O1", "group": "O", "length_ang": 1.742, "bond_order": 0.98, "charge": -0.95, "hydrogen_bonds_accepted": 3, "angle_from_the_leaving_atom": 108}, {"atoms": "Ge2–H11", "group": "H", "length_ang": 1.539, "bond_order": 0.91, "charge": -0.09, "angle_from_the_leaving_atom": 101}, {"atoms": "Ge2–H12", "group": "H", "length_ang": 1.538, "bond_order": 0.91, "charge": -0.09, "angle_from_the_leaving_atom": 103}], "imaginary_modes_counted_as_real_per_cm": ["20i"]}, {"point": "saddle 7", "what": "Between the two ends of its descents, H10 moves from O7 to O1 and H17 moves from O6 to O7.", "unstable_mode_per_cm": "802i", "that_mode_mostly_changes": ["O7–H10", "O1–H10"], "free_energy_at_25_C_kJ_per_mol": {"ωB97M-V": -111.8, "PBE0-D3(BJ)": -124.4, "r²SCAN-D4": -139.1, "LC-ωPBE-D3(BJ)": -116.5, "ωB97M-V in C-PCM": -79.5}, "energy_without_thermal_terms_by_ωB97M-V_kJ_per_mol": -154.9, "centre": "Ge2", "centre's_charge": 0.83, "centre's_neighbours": [{"atoms": "Ge2–Te3", "group": "Te(Ge)(O), which leaves", "length_ang": 2.721, "bond_order": 0.78, "charge": 0.84}, {"atoms": "Ge2–O1", "group": "OH", "length_ang": 1.761, "bond_order": 0.9, "charge": -0.92, "hydrogen_bonds_accepted": 1, "angle_from_the_leaving_atom": 105}, {"atoms": "Ge2–H11", "group": "H", "length_ang": 1.536, "bond_order": 0.91, "charge": -0.09, "angle_from_the_leaving_atom": 104}, {"atoms": "Ge2–H12", "group": "H", "length_ang": 1.533, "bond_order": 0.93, "charge": -0.07, "angle_from_the_leaving_atom": 105}], "other_changing_bonds": [{"atoms": "O1–H10", "length_ang": 1.172, "bond_order": 0.47}, {"atoms": "O6–H17", "length_ang": 1.037, "bond_order": 0.65}, {"atoms": "O7–H10", "length_ang": 1.257, "bond_order": 0.39}, {"atoms": "O7–H17", "length_ang": 1.517, "bond_order": 0.21}], "other_imaginary_modes_counted_as_real_per_cm": ["10i"]}, "intermediate 2", "saddle 3", "intermediate 3", "saddle 4", "intermediate 4", "saddle 5", "the products' complex"], "barrier_at_25_C_kJ_per_mol": {"ωB97M-V": 123.3, "PBE0-D3(BJ)": 95.4, "r²SCAN-D4": 57.2, "LC-ωPBE-D3(BJ)": 145.2, "ωB97M-V in C-PCM": 121.3}}, "a_third_path": {"mechanism": "oxidation in several steps", "points": ["the reactants' complex", {"point": "saddle 8", "what": "Between the two ends of its descents, Ge2–O5 forms, H16 moves from O5 to O7 and H18 moves from O7 to O9.", "unstable_mode_per_cm": "639i", "that_mode_mostly_changes": ["O9–H18", "O7–H18"], "free_energy_at_25_C_kJ_per_mol": {"ωB97M-V": 83.2, "PBE0-D3(BJ)": 71.8, "r²SCAN-D4": 61.2, "LC-ωPBE-D3(BJ)": 83.1, "ωB97M-V in C-PCM": 81.7}, "energy_without_thermal_terms_by_ωB97M-V_kJ_per_mol": 32.1, "note": "By ωB97M-V, with the thermal terms, it lies under a neighbouring minimum, and so is no barrier from that side.", "centre": "Ge2", "centre's_charge": 0.88, "centre's_neighbours": [{"atoms": "Ge2–Te3", "group": "Te(Ge), which leaves", "length_ang": 2.796, "bond_order": 0.68, "charge": -0.43}, {"atoms": "Ge2–O1", "group": "OH", "length_ang": 1.856, "bond_order": 0.66, "charge": -0.82, "hydrogen_bonds_accepted": 1, "angle_from_the_leaving_atom": 93}, {"atoms": "Ge2–O5", "group": "O(O)", "length_ang": 2.055, "bond_order": 0.39, "charge": -0.5, "hydrogen_bonds_accepted": 1, "angle_from_the_leaving_atom": 175}, {"atoms": "Ge2–H11", "group": "H", "length_ang": 1.534, "bond_order": 0.9, "charge": -0.1, "angle_from_the_leaving_atom": 94}, {"atoms": "Ge2–H12", "group": "H", "length_ang": 1.535, "bond_order": 0.89, "charge": -0.1, "angle_from_the_leaving_atom": 95}], "other_changing_bonds": [{"atoms": "O5–H16", "length_ang": 1.454, "bond_order": 0.23}, {"atoms": "O7–H16", "length_ang": 1.055, "bond_order": 0.61}, {"atoms": "O7–H18", "length_ang": 1.19, "bond_order": 0.44}, {"atoms": "O9–H18", "length_ang": 1.228, "bond_order": 0.4}]}, {"point": "intermediate 6", "what": "an adduct", "molecules": "Ge₂TeH₇O₃⁻ + H₃O⁺ + 2 H₂O", "free_energy_at_25_C_kJ_per_mol": {"ωB97M-V": 83.6, "PBE0-D3(BJ)": 74.7, "r²SCAN-D4": 67.2, "LC-ωPBE-D3(BJ)": 85.4, "ωB97M-V in C-PCM": 83.9}, "energy_without_thermal_terms_by_ωB97M-V_kJ_per_mol": 23.9, "centre": "Ge2", "centre's_charge": 0.94, "centre's_neighbours": [{"atoms": "Ge2–Te3", "group": "Te(Ge), which leaves", "length_ang": 2.913, "bond_order": 0.56, "charge": -0.52}, {"atoms": "Ge2–O1", "group": "OH", "length_ang": 1.856, "bond_order": 0.66, "charge": -0.81, "hydrogen_bonds_accepted": 1, "angle_from_the_leaving_atom": 89}, {"atoms": "Ge2–O5", "group": "O(O)", "length_ang": 1.966, "bond_order": 0.48, "charge": -0.51, "hydrogen_bonds_accepted": 1, "angle_from_the_leaving_atom": 175}, {"atoms": "Ge2–H11", "group": "H", "length_ang": 1.532, "bond_order": 0.9, "charge": -0.1, "angle_from_the_leaving_atom": 90}, {"atoms": "Ge2–H12", "group": "H", "length_ang": 1.534, "bond_order": 0.89, "charge": -0.1, "angle_from_the_leaving_atom": 90}]}, {"point": "saddle 9", "what": "Between the two ends of its descents, Te3–O6 forms, Ge2–Te3 breaks, O5–O6 breaks and H23 moves from O9 to O5.", "unstable_mode_per_cm": "432i", "that_mode_mostly_changes": ["O5–O6", "Te3–O6"], "free_energy_at_25_C_kJ_per_mol": {"ωB97M-V": 126.2, "PBE0-D3(BJ)": 107.9, "r²SCAN-D4": 72.1, "LC-ωPBE-D3(BJ)": 144.7, "ωB97M-V in C-PCM": 123.1}, "energy_without_thermal_terms_by_ωB97M-V_kJ_per_mol": 68.9, "centre": "Ge2", "centre's_charge": 1.03, "centre's_neighbours": [{"atoms": "Ge2–Te3", "group": "Te(Ge), which leaves", "length_ang": 3.079, "bond_order": 0.35, "charge": -0.5}, {"atoms": "Ge2–O1", "group": "OH", "length_ang": 1.862, "bond_order": 0.65, "charge": -0.85, "hydrogen_bonds_accepted": 1, "angle_from_the_leaving_atom": 161}, {"atoms": "Ge2–O6", "group": "O(O)", "length_ang": 1.863, "bond_order": 0.64, "charge": -0.53, "hydrogen_bonds_accepted": 0, "angle_from_the_leaving_atom": 63}, {"atoms": "Ge2–H11", "group": "H", "length_ang": 1.531, "bond_order": 0.91, "charge": -0.1, "angle_from_the_leaving_atom": 91}, {"atoms": "Ge2–H12", "group": "H", "length_ang": 1.53, "bond_order": 0.9, "charge": -0.11, "angle_from_the_leaving_atom": 85}], "other_changing_bonds": [{"atoms": "Te3–O6", "length_ang": 2.791, "bond_order": 0.17}, {"atoms": "O5–O6", "length_ang": 1.657, "bond_order": 0.82}, {"atoms": "O5–H23", "length_ang": 1.523, "bond_order": 0.18}, {"atoms": "O9–H23", "length_ang": 1.033, "bond_order": 0.65}]}, "the products' complex"], "barrier_at_25_C_kJ_per_mol": {"ωB97M-V": 126.2, "PBE0-D3(BJ)": 107.9, "r²SCAN-D4": 72.1, "LC-ωPBE-D3(BJ)": 144.7, "ωB97M-V in C-PCM": 123.1}}, "net_reaction": {"about": "That bond's reaction with the neutral reagent, between separate molecules in the continuum with no explicit water, each at 1 mol/L but for water, which is pure. The path's own products may differ from these, as by taking up water. Against eight measured equilibria, ωB97M-V's net reactions are 28 kJ/mol (109%) too favourable for the four in which HF replaces a borate's OH, and 6 (47%) off on average for the rest.", "smiles": "OO + [OH][GeH2][Te][GeH3] >> O + [OH][GeH2][O][Te][GeH3]", "free_energy_at_25_C_kJ_per_mol": {"ωB97M-V": -234.6, "PBE0-D3(BJ)": -218.4, "r²SCAN-D4": -228.6, "LC-ωPBE-D3(BJ)": -231.7, "CCSD(T)": -244.1, "ωB97M-V in C-PCM": -223.9}, "energy_without_thermal_terms_by_ωB97M-V_kJ_per_mol": -248.2}, "other_saddles_or_held_points": {"about": "These are the structures' own B3LYP-D4 energies, with no thermal terms, above the reactants' complex. None is on the paths above.", "list": [{"between": ["intermediate 3", "an intermediate with the bond whole, after the oxidant has split"], "is_a_saddle": true, "energy_kJ_per_mol": -130.4, "changing_bonds_ang": ["O–H 1.19", "O–H 1.24"]}]}, "starts_in_the_search": 9652, "doubts": ["Some of these results are doubtful; see the notes after them."], "series": ["GeH₂(OH) bound to a chalcogen, in which what changes is the group that leaves", "GeH₂(OH)–TeGeH₃ with each etchant"], "structures_ang": {"the separate cluster": ["O -0.177 -1.857 -1.475", "Ge 0.936 -0.418 -1.333", "Te 1.473 0.083 1.137", "Ge -0.880 1.077 1.620", "H 0.217 -2.649 -1.076", "H 0.113 0.700 -1.985", "H 2.254 -0.745 -2.057", "H -1.179 2.175 0.584", "H -1.946 -0.029 1.546", "H -0.809 1.664 3.039"], "the reactants' complex": ["O 0.765 0.825 1.657", "Ge -0.708 1.740 2.214", "Te -2.242 2.218 0.196", "Ge -2.474 -0.294 -0.446", "O 1.742 1.620 -0.806", "O 0.943 2.643 -1.429", "O 1.369 -2.659 -0.889", "O 1.394 -0.432 -2.435", "O 0.431 -1.863 1.538", "H 1.107 1.154 0.791", "H -1.344 0.784 3.232", "H -0.265 3.087 2.810", "H -2.571 -1.122 0.847", "H -1.261 -0.729 -1.281", "H -3.767 -0.405 -1.269", "H 1.618 0.834 -1.425", "H 0.059 2.530 -1.004", "H 1.049 -2.390 0.012", "H 2.252 -3.032 -0.746", "H 0.499 -0.376 -2.804", "H 1.388 -1.258 -1.882", "H 0.543 -0.877 1.581", "H -0.529 -1.999 1.538"], "saddle 1": ["O -1.104 1.507 0.869", "Ge -2.416 0.958 -0.255", "Te -1.570 -1.104 -1.606", "Ge -0.532 0.339 -3.514", "O 0.694 -1.621 -0.475", "O 2.260 -1.999 0.253", "O -0.774 -0.307 2.838", "O 1.836 -1.047 2.721", "O 1.342 1.041 -0.247", "H -1.000 0.870 1.628", "H -2.651 2.144 -1.196", "H -3.628 0.521 0.582", "H -0.098 1.686 -2.918", "H 0.668 -0.462 -4.040", "H -1.592 0.535 -4.610", "H 0.906 -0.646 -0.452", "H 2.141 -2.963 0.233", "H 0.185 -0.567 2.827", "H -0.938 0.025 3.733", "H 2.014 -1.410 1.808", "H 2.419 -0.278 2.803", "H 1.366 1.459 -1.121", "H 0.473 1.318 0.140"], "intermediate 1": ["O 1.351 1.878 0.685", "Ge 1.090 2.310 -1.011", "Te -1.282 1.333 -1.846", "Ge -2.322 1.274 0.598", "O -0.148 -2.090 1.996", "O -0.853 -0.604 -2.015", "O 1.750 -0.595 1.023", "O -1.980 -2.305 -0.092", "O 1.597 -1.228 -1.445", "H 1.540 0.858 0.835", "H 2.111 1.690 -1.971", "H 0.866 3.822 -1.103", "H -2.425 2.761 0.956", "H -1.347 0.491 1.473", "H -3.685 0.601 0.420", "H -0.557 -1.588 2.716", "H 0.125 -0.794 -1.791", "H 0.606 -1.498 1.656", "H 2.617 -0.770 1.415", "H -1.637 -1.688 -0.774", "H -1.340 -2.224 0.653", "H 2.204 -0.648 -1.928", "H 1.720 -0.984 -0.448"], "saddle 2": ["O 1.396 2.044 0.604", "Ge 1.202 2.304 -1.147", "Te -1.159 1.307 -1.948", "Ge -2.224 1.417 0.484", "O -0.444 -2.010 2.076", "O -0.738 -0.622 -2.008", "O 1.562 -0.514 1.144", "O -2.147 -2.147 -0.149", "O 1.502 -1.260 -1.160", "H 1.486 1.063 0.842", "H 2.252 1.564 -1.983", "H 1.056 3.810 -1.372", "H -2.246 2.920 0.786", "H -1.305 0.618 1.404", "H -3.623 0.818 0.322", "H -0.071 -2.879 2.283", "H 0.249 -0.850 -1.640", "H 0.335 -1.460 1.768", "H 2.412 -0.753 1.539", "H -1.688 -1.597 -0.822", "H -1.557 -2.111 0.637", "H 2.173 -0.767 -1.654", "H 1.578 -0.893 -0.006"], "intermediate 2": ["O 1.093 -0.044 2.954", "Ge 2.030 0.107 1.433", "Te 0.677 1.774 -0.158", "Ge 1.973 0.954 -2.320", "O -0.662 -1.874 -0.178", "O -0.946 0.741 -0.418", "O -2.554 0.888 1.683", "O -1.632 0.509 -2.993", "O -1.220 -1.399 2.505", "H 0.252 -0.562 2.822", "H 3.338 0.818 1.794", "H 2.162 -1.245 0.718", "H 1.464 1.827 -3.471", "H 3.464 1.168 -2.027", "H 1.593 -0.523 -2.469", "H -0.720 -0.880 -0.311", "H -1.980 0.883 0.860", "H -1.804 -0.623 2.327", "H -3.461 0.772 1.363", "H -0.967 -0.086 -3.370", "H -1.363 0.606 -2.037", "H -1.012 -1.726 1.598", "H 0.275 -2.086 -0.306"], "saddle 3": ["O -1.559 -1.380 -0.596", "Ge -2.093 -0.113 0.534", "Te 0.140 0.952 1.555", "Ge 1.296 1.232 -0.812", "O 3.678 -0.515 1.554", "O 1.003 -0.797 2.005", "O -0.960 3.273 0.692", "O 0.367 -2.585 0.402", "O -1.110 -0.690 -3.180", "H -0.746 -1.956 -0.177", "H -2.809 0.998 -0.237", "H -2.837 -0.701 1.742", "H 2.447 2.218 -0.586", "H 1.774 -0.176 -1.175", "H 0.221 1.779 -1.755", "H 3.751 -0.445 0.591", "H 0.724 -1.587 1.318", "H -1.480 3.621 1.435", "H -1.618 3.083 0.003", "H 0.053 -3.354 0.899", "H -1.672 -1.287 -3.696", "H -1.277 -0.944 -2.235", "H 2.706 -0.626 1.718"], "intermediate 3": ["O 1.783 0.020 0.657", "Ge 0.527 0.237 1.841", "Te -1.888 -0.421 0.797", "Ge -1.254 -0.590 -1.758", "O 1.771 -2.497 0.001", "O -2.590 1.485 0.705", "O 1.529 1.806 -1.220", "O -0.814 -2.794 0.665", "O -0.728 3.120 -0.464", "H 0.162 -2.743 0.451", "H 0.622 -0.743 3.027", "H 0.276 1.702 2.246", "H 0.231 -0.934 -1.868", "H -2.156 -1.704 -2.305", "H -1.607 0.787 -2.327", "H 2.387 -2.959 0.588", "H -1.901 2.073 0.298", "H 1.648 1.084 -0.513", "H 1.348 1.327 -2.042", "H -0.426 3.798 0.158", "H 1.844 -1.513 0.251", "H -0.864 -3.183 1.552", "H 0.099 2.641 -0.741"], "saddle 4": ["O 0.127 -0.988 1.705", "Ge 0.182 -2.048 0.279", "Te -0.872 -0.755 -1.805", "Ge -0.795 1.736 -0.923", "O -2.858 -0.888 -0.295", "O 0.905 -0.608 -2.812", "O 2.785 0.562 -1.166", "O 2.219 0.693 1.516", "O -2.180 -0.136 1.984", "H 1.412 0.121 1.638", "H -0.721 -3.278 0.456", "H 1.639 -2.319 -0.102", "H -0.170 1.763 0.470", "H 0.053 2.451 -1.981", "H -2.261 2.183 -0.930", "H -2.619 -0.518 0.684", "H 1.588 -0.211 -2.215", "H 2.581 0.598 -0.196", "H 3.636 0.105 -1.225", "H -0.876 -0.587 1.866", "H -3.542 -0.300 -0.652", "H 1.914 1.594 1.701", "H -2.147 0.831 2.004"], "intermediate 4": ["O 1.210 0.472 1.354", "Ge 0.269 -1.061 1.492", "Te -1.830 -0.955 -0.112", "Ge -1.053 0.956 -1.745", "O -0.855 -2.346 -1.471", "O -2.474 0.770 1.119", "O -0.585 2.388 2.001", "O 1.780 -1.944 -2.062", "O 2.562 0.573 -1.011", "H -0.677 2.484 2.960", "H -0.311 -1.179 2.909", "H 1.199 -2.180 1.023", "H -0.229 0.275 -2.839", "H -2.377 1.531 -2.263", "H -0.267 1.963 -0.908", "H -1.020 -3.242 -1.137", "H -3.087 0.443 1.795", "H -1.352 1.800 1.717", "H 0.642 1.248 1.615", "H 0.828 -2.072 -1.819", "H 2.029 -1.070 -1.690", "H 2.095 0.601 -0.139", "H 3.504 0.544 -0.788"], "saddle 5": ["O -2.170 -0.711 2.108", "Ge -0.476 -1.272 2.680", "Te 0.575 -1.905 0.336", "Ge 2.152 0.204 0.273", "O 0.235 0.076 -3.341", "O 1.501 -2.121 2.628", "O -0.685 -1.171 -1.135", "O -1.571 1.266 -0.057", "O -1.384 2.193 -2.625", "H -0.779 1.595 0.396", "H -0.967 -2.418 3.567", "H 0.125 0.014 3.259", "H 1.451 1.334 1.038", "H 2.328 0.524 -1.216", "H 3.455 -0.242 0.946", "H -0.757 1.502 -2.957", "H 1.475 -3.060 2.871", "H -0.018 -0.456 -2.540", "H -1.093 -0.354 -0.759", "H -2.102 -0.038 1.407", "H 1.167 0.303 -3.199", "H -1.546 1.699 -0.948", "H -0.915 3.035 -2.732"], "the products' complex": ["O -0.395 -2.022 0.426", "Ge 0.232 -1.230 1.917", "Te 2.829 0.161 0.209", "Ge 1.497 0.691 -1.964", "O 1.203 0.226 1.439", "O -2.616 1.560 0.842", "O -2.147 -0.456 -0.922", "O 1.622 -3.232 -1.008", "O -0.105 2.554 1.202", "H -3.192 2.268 0.519", "H -0.912 -0.644 2.748", "H 1.152 -2.271 2.557", "H 0.601 -0.495 -2.351", "H 2.577 0.943 -3.031", "H 0.651 1.952 -1.719", "H -1.043 -1.453 -0.072", "H -1.728 1.985 0.976", "H -1.651 -0.077 -1.664", "H -2.340 0.311 -0.323", "H 0.854 -2.829 -0.537", "H 2.316 -2.560 -0.896", "H 0.195 2.917 0.354", "H 0.400 1.702 1.297"], "saddle 6": ["O -1.141 1.150 -1.033", "Ge -2.083 -0.379 -1.273", "Te -0.959 -2.350 0.001", "Ge 0.996 -2.624 -1.717", "O -0.411 -0.678 1.856", "O -0.184 0.565 3.092", "O -1.483 2.226 1.427", "O 2.112 -0.090 0.991", "O 1.531 1.052 -1.411", "H -1.266 1.538 -0.124", "H -3.485 -0.186 -0.675", "H -2.032 -0.629 -2.784", "H 2.307 -2.201 -1.043", "H 1.031 -4.115 -2.093", "H 0.671 -1.748 -2.935", "H 0.508 -0.517 1.497", "H -0.794 0.172 3.738", "H -1.003 1.658 2.093", "H -1.094 3.109 1.515", "H 1.969 0.365 0.122", "H 2.433 0.603 1.587", "H 1.834 1.966 -1.511", "H 0.544 1.114 -1.317"], "intermediate 5": ["O 0.654 1.147 0.132", "Ge -0.720 1.488 -0.885", "Te -2.107 -0.832 -1.200", "Ge -2.776 -1.023 1.356", "O 0.521 2.077 2.619", "O -0.547 -2.085 -1.150", "O 1.362 -1.134 -3.027", "O 2.772 0.636 -1.370", "O 0.897 -1.336 0.934", "H 1.999 0.851 -0.764", "H -1.782 2.395 -0.238", "H -0.342 1.857 -2.329", "H -4.206 -0.472 1.395", "H -1.779 -0.182 2.156", "H -2.690 -2.524 1.646", "H 0.983 2.928 2.621", "H 0.000 -1.882 -0.327", "H 0.683 -1.492 -2.418", "H 1.891 -0.523 -2.463", "H 0.801 -0.361 0.691", "H 0.573 1.759 1.670", "H 3.401 0.150 -0.816", "H 0.413 -1.441 1.767"], "saddle 7": ["O 1.111 -1.626 0.224", "Ge 0.502 -1.923 -1.402", "Te -0.542 0.462 -2.191", "Ge -3.014 -0.477 -2.310", "O 0.714 1.363 3.143", "O -0.730 1.317 -0.407", "O -0.500 -0.347 1.508", "O 1.503 2.537 0.719", "O 3.103 0.287 0.080", "H 0.320 -1.065 0.881", "H -0.686 -2.896 -1.448", "H 1.640 -2.199 -2.391", "H -3.908 0.758 -2.463", "H -3.023 -1.394 -3.538", "H -3.218 -1.222 -0.988", "H 1.432 0.894 3.593", "H -0.729 0.613 0.355", "H 0.236 0.662 2.612", "H -1.272 -0.876 1.755", "H 1.307 2.233 1.635", "H 0.729 2.204 0.209", "H 2.416 -0.420 0.143", "H 2.610 1.113 0.280"], "saddle 8": ["O 1.294 -0.174 1.110", "Ge 1.880 -0.761 -0.551", "Te 1.117 -3.402 -0.041", "Ge -1.338 -2.954 -0.655", "O 2.289 1.230 -0.853", "O 3.048 1.794 0.249", "O 0.195 2.604 -0.907", "O -3.082 0.351 0.508", "O -0.733 1.526 1.041", "H 1.177 -0.933 1.705", "H 3.376 -1.095 -0.615", "H 0.930 -0.589 -1.745", "H -1.989 -4.229 -1.229", "H -1.400 -1.825 -1.706", "H -2.159 -2.511 0.580", "H 1.106 2.071 -0.939", "H 2.575 1.429 1.026", "H -0.330 2.130 0.050", "H 0.406 3.535 -0.730", "H -2.985 -0.617 0.511", "H -3.744 0.534 1.194", "H -0.034 0.814 1.149", "H -1.598 1.069 0.847"], "intermediate 6": ["O 1.151 -0.236 1.123", "Ge 1.873 -0.738 -0.512", "Te 1.059 -3.477 0.057", "Ge -1.352 -3.019 -0.684", "O 2.260 1.154 -0.879", "O 3.207 1.713 0.065", "O 0.182 2.798 -0.887", "O -2.953 0.345 0.508", "O -0.705 1.499 1.108", "H 0.892 -1.037 1.612", "H 3.345 -1.155 -0.446", "H 0.946 -0.713 -1.734", "H -2.025 -4.300 -1.223", "H -1.360 -1.942 -1.792", "H -2.223 -2.494 0.487", "H 1.008 2.235 -0.961", "H 2.654 1.903 0.846", "H -0.427 2.101 0.315", "H 0.488 3.694 -0.678", "H -2.826 -0.619 0.457", "H -3.631 0.472 1.192", "H 0.026 0.765 1.147", "H -1.588 1.049 0.880"], "saddle 9": ["O -0.238 1.515 -2.045", "Ge 1.045 1.291 -0.714", "Te 2.345 0.629 1.997", "Ge 3.055 -1.668 1.077", "O -1.488 2.121 0.344", "O -0.020 1.502 0.800", "O -1.765 -0.672 -2.165", "O -0.765 -1.407 1.803", "O -2.460 -0.230 0.249", "H -0.834 2.254 -1.840", "H 1.990 2.480 -0.906", "H 1.474 -0.120 -1.121", "H 4.019 -1.523 -0.122", "H 3.770 -2.471 2.187", "H 1.823 -2.470 0.604", "H -1.670 2.612 1.165", "H -1.203 0.153 -2.239", "H -2.246 -0.484 -0.729", "H -2.477 -0.571 -2.815", "H -0.031 -0.762 1.891", "H -0.348 -2.189 1.405", "H -1.810 -0.749 0.845", "H -2.166 0.757 0.328"]}, "notes_on_the_results": {"doubts": ["The structures' own method gives a barrier 47 kJ/mol lower, so ωB97M-V's own saddle may lie elsewhere."]}, "run_times": ["search by a learned potential (OrbMol-v2) plus a model of solvation, 4 runs (11 to 23 atoms): 73 to 1,448 s each on 16 vCPUs (AMD EPYC, Intel Xeon).", "convergence of saddles, with the descents to their ends, by B3LYP-D4 in C-PCM water, in PySCF, 12 runs (23 atoms): 323 to 1,904 s each on 8 vCPUs (AMD EPYC, Intel Xeon).", "relaxation of the lowest candidates by B3LYP-D4 in C-PCM water, in PySCF, 8 runs (23 atoms): 368 to 818 s each on 8 vCPUs (AMD EPYC).", "search by a learned potential (OrbMol-v2) plus a model of solvation (23 atoms): 327 s on 32 vCPUs (AMD EPYC).", "vibrations by B3LYP-D4 in C-PCM water, in PySCF, 18 runs (11 to 23 atoms): 114 to 1,240 s each on 16 vCPUs (AMD EPYC, Intel Xeon).", "def2-TZVPD single points in PySCF, in four functionals in SMD water, and in ωB97M-V also in C-PCM and a vacuum, 26 runs (3 to 23 atoms): 18 to 1,093 s each on 4 vCPUs (AMD EPYC, Intel Xeon).", "search by a learned potential (OrbMol-v2) plus a model of solvation, 3 runs (3 to 10 atoms): 10 to 240 s each on 4 vCPUs (AMD EPYC).", "relaxation of the lowest candidates by B3LYP-D4 in C-PCM water, in PySCF, 5 runs (3 to 13 atoms): 17 to 229 s each on 4 vCPUs (AMD EPYC).", "vibrations by B3LYP-D4 in C-PCM water, in PySCF, 4 runs (3 to 13 atoms): 7 to 281 s each on 4 vCPUs (AMD EPYC, Intel Xeon)."]}